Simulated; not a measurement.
{"formula": "BaAu2Sn4", "space_group": "P4_2/mnm", "property": "Mössbauer parameters", "of": {"nucleus": "197Au"}, "method": {"name": "r²SCAN", "program": "dft", "known_error": "Those of linear gold(I) were 11 to 38% too small, and those of square-planar gold(III) up to 1.9 mm/s off, most of all where the measured one is near zero."}, "notes": ["Spin–orbit coupling is left out, which can move the gradients at and beside Au and Sn. In our tests it moved some heavy elements' by next to nothing, and Bi's in Bi₂Se₃ by over half.", "The line was fitted to shifts from −1.47 to +2.45 mm/s, so one outside that range may be further off.", "The remaining notes are on the crystal's structure and ground state.", "r²SCAN puts grey tin, the reference for Sn, about 0.1 eV per atom too far below white tin, the metal (against the real difference in Mehl et al., arXiv:2010.07168). So a metal's formation energy can be about 0.1 eV too high for each Sn atom, as our fit to measured intermetallics also finds, with a wide scatter. That changes its energy above the hull only where elemental Sn is a competing phase."], "values": {"sites": {"Au": {"isomer_shift_mm_per_s": null, "quadrupole_splitting_mm_per_s": 0.58, "Vzz_1e21_V_per_m2": 5.41, "asymmetry": 0.33, "Vzz_axis": "at right angles to c"}}}, "structure": {"cell": {"a": 8.966, "c": 4.617}, "sites": [["Ba", "2a", 0, 0, 0], ["Au", "4f", 0.2856, 0.2856, 0], ["Sn", "8i", 0.1716, 0.5806, 0]], "relaxed_in": "r²SCAN", "starting_structure": "a calculated one from the Alexandria database"}, "ground_state": {"method": "r²SCAN", "program": "dft", "energy_above_hull_meV_per_atom": 116, "magnetic_order": "none"}, "notes_on_the_results": {"notes": ["The parameters are for atoms at rest. Velocities are for the γ ray of 77.3 keV. The splitting has the sign of eQVzz, for the ground level's tabulated quadrupole moment Q of +547 mb (Stone, IAEA, INDC(NDS)-0833, 2021).", "At Au the isomer shift comes out as +3.46 mm/s.", "At Au, a coarser mesh of k-points changes the quadrupole splitting by 0.06 mm/s.", "By Löwdin's projections in the DFT code, Au's d orbitals hold 9.64 electrons, and dxy + dx²−y² − (dxz + dyz)/2 − dz² is −0.04, with z along the axis of Vzz. These counts move charge from anions to cations, so they compare only between sites with like neighbours, and to about 0.03 electron. A positive imbalance makes Vzz more positive, but uneven p orbitals, which aren't counted, often outweigh it.", "The isomer shift is against a source in Pt, from the density at the nucleus by a straight line that is fitted to the measured shifts of 12 sites. It misses those by nearly a fifth of their range, so the shift isn't given as a value."]}, "run_times": {"this_property": ["r²SCAN single point with electric field gradients (14 atoms, 504 k-points): 60 s on 4 vCPUs (Intel Xeon).", "r²SCAN single point with electric field gradients on a coarser k-mesh as a check (14 atoms, 224 k-points): 47 s on 4 vCPUs (Intel Xeon).", "r²SCAN single point (14 atoms, 224 k-points): 63 s on 4 vCPUs (Intel Xeon).", "Together these used 11 vCPU-minutes."]}}